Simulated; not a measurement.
{"formula": "Mg2CdO3", "space_group": "P-3m1", "property": "point defect", "of": {"defect": "O vacancy", "site": ["O", "2d", "1/3", "2/3", 0.8055]}, "method": {"name": "r²SCAN supercell at one k-point, searched from several starting structures in PBEsol, relaxed in VASP, given its energies by single points in our DFT code, corrected for its size, and set against HSE06's band edges", "program": "VASP 6.6.1 for the supercells' structures, with our DFT code for their energies, our DFT code for the band edges and the permittivity, and pydefect 0.10.1 for the correction", "known_error": "Seven anion vacancies' levels were 0.6 eV from measured ones on average; formation energies were 0.5 eV off for Schottky and Frenkel pairs, nearly all in halides, and a like calculation of neutral oxygen vacancies was 0.8 eV off. All those tests but the oxygen vacancies' had VASP's energies for the supercells, and not our DFT code's. The cells weren't relaxed again in our DFT code, which would usually change the energies only slightly. A capture's relaxation and emission peak are more sensitive to that."}, "notes": ["The remaining notes are on the crystal's structure and ground state.", "The gap in r²SCAN is typically 20 to 30% too narrow, by our tests."], "caution": "Some of these results are doubtful; see the notes after them.", "values": {"host_band_gap_eV": 3.65, "stable_charges": [2, 1, 0], "further_charges_may_be_stable": true, "transition_levels": [{"charges": "+2/+1", "above_valence_band_eV": 2.15, "below_conduction_band_eV": 1.49}, {"charges": "+1/0", "above_valence_band_eV": 2.45, "below_conduction_band_eV": 1.2}], "formation_energy_with_fermi_level_at_valence_band_top_eV": {"+2": -2.72, "+1": -0.57, "0": 1.88}, "formation_energy_with_fermi_level_in_mid_gap_eV": 0.93, "growth_for_these_energies": {"favours_the_defect": "most", "chemical_potentials_from_elements_at_0_K_eV": {"O": -2.51}, "in_equilibrium_with": ["the phases into which the crystal would decompose, in its place", "elemental Cd", "solid CdO from the Materials Project"]}, "opposite_growth": {"chemical_potentials_from_elements_at_0_K_eV": {"O": -1.1}, "in_equilibrium_with": ["the phases into which the crystal would decompose, in its place", "O₂ gas at 1000 K and 1 bar"], "adds_to_formation_energy_eV": 1.41}, "unpaired_electrons": {"+2": 0, "+1": 1, "0": 0}}, "structure": {"cell": {"a": 3.08, "c": 7.702}, "sites": [["Mg", "2d", "1/3", "2/3", 0.344], ["Cd", "1a", 0, 0, 0], ["O", "1b", 0, 0, 0.5], ["O", "2d", "1/3", "2/3", 0.8055]], "relaxed_in": "r²SCAN", "starting_structure": "a calculated one from the Open Quantum Materials Database"}, "ground_state": {"method": "r²SCAN", "program": "our DFT code", "energy_above_hull_meV_per_atom": 53, "magnetic_order": "none"}, "notes_on_the_results": {"notes": ["Charges from +2 to 0 were calculated, in a supercell of 72 atoms whose images lie 9.9 Å apart. There, at one mean-value k-point, away from Γ, VASP relaxed seven defect structures with PBEsol, and then, with r²SCAN, the best at each charge that the defect held. A relaxation stops, often at its first step in the second functional, once it is predicted to gain under 4 meV more in the first or 8 meV in the second, and that gain is counted. One that runs out of steps may have up to 50 meV left. The size correction (after Kumagai and Oba) uses a static permittivity of 12.3 to 13.3 by axis. Of two sites it is on the one that is lowest at a charge of +2, by 0.66 eV in PBEsol. Its other charges were started only there, and on another site its levels may differ.", "Aligned by the mean electrostatic potential, HSE06's valence-band top lies 0.80 eV below r²SCAN's, and its conduction-band bottom 0.13 eV above r²SCAN's, whose gap is 2.72 eV with the supercell's settings. Unless it is said below, a deep level stays put while those edges move, so its depth changes by that edge's shift.", "The formation energies and levels are from single points in our DFT code with r²SCAN, at the same k-point, on the structures that VASP relaxed: the perfect cell's and the defect's at charges of +2, +1 and 0. The elements' energies are our DFT code's too, as the chemical potentials are. The structures, the spins, the orbitals that decide which states count and the relaxation that follows a capture are VASP's. So are r²SCAN's own gap and band edges above, and the energy by which the perfect crystal traps a carrier, which therefore compares only roughly with the energies here.", "At a charge of +2, its 3 nearest Mg (at first 2.12 Å away) move about 0.2 Å outwards, and its 3 nearest Cd (at first 2.32 Å away) move about 0.05 Å outwards. At a charge of +1, with one unpaired electron, its 3 nearest Mg (at first 2.12 Å away) move about 0.15 Å outwards, and its 3 nearest Cd (at first 2.32 Å away) move about 0.05 Å inwards. At a charge of 0, its 3 nearest Mg (at first 2.12 Å away) move about 0.15 Å outwards, and its 3 nearest Cd (at first 2.32 Å away) move about 0.15 Å inwards.", "These energies put the crystal 53 meV per atom above its competing phases of other formulas, so it is taken as level with them, which narrows the chemical potentials' range or fixes them.", "No figures are given for its capture of a hole at a charge of +1, since the runs don't settle how much energy the atoms then give to phonons.", "No run was made at a negative charge, since the search stops where PBEsol shows no level of the defect's own for more electrons, so such a state isn't ruled out.", "O₂ is taken as no richer than at 1000 K and 1 bar, and all else is at 0 K. With the Fermi level less than 1.36 eV above the valence-band top its energy is below zero, so it would form until it had pushed the Fermi level back. No growth is in equilibrium with so unstable a crystal. Its own atoms' chemical potentials are on average 0.05 eV higher than those that are used, and one element's may be many times that, which would shift the formation energies, but not the levels.", "HSE06 often makes so wide a gap too narrow, by a few tenths of an eV or, in the widest, by over 2 eV, so levels may lie further from one edge or both than is given, and one just inside the true gap may be missed. The edges' error also passes into the formation energies of charged states, and of those with a shallow or localised carrier."]}, "run_times": {"this_property": ["Our DFT code, r²SCAN single point (6 atoms, 144 k-points): 4 s on 4 vCPUs (Intel Xeon 6975P-C).", "Our DFT code, HSE06 single point with band energies (6 atoms, 144 k-points, bands at 3 k-points): 22 s on 16 vCPUs (Intel Xeon).", "Our DFT code, r²SCAN single point with band energies (6 atoms, 400 k-points, bands at 4 k-points): 8 s on 4 vCPUs (Intel Xeon).", "Our DFT code, r²SCAN DFPT Γ-point phonons, permittivity and Born charges with their ground state (6 atoms, 243 k-points, further k-points of its own for the field's response): 14 s on 16 vCPUs (AMD EPYC).", "pydefect, finite-size charge corrections, 9 runs: 2 to 4 s each on 4 vCPUs (AMD EPYC), summing to 26 s.", "Our DFT code, r²SCAN single point, 4 runs (1 k-point): from 22 s (72 atoms) to 1.7 min (71 atoms, spin-polarised, charged cell) on 4 vCPUs (Intel Xeon), summing to 4.1 min.", "Its runs, timed or not, include those on the perfect crystal, and any on an element, but not those behind its hull of competing phases."]}}